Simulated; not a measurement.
{"material": "AlAs/Zn₀.₂₅Mg₀.₇₅S₀.₆₈₇₅Se₀.₃₁₂₅ on GaAs(110)", "family": "junctions between semiconductors of different families", "design": {"substrate": "GaAs", "face": "110", "first": "AlAs", "second": "Zn0.25Mg0.75S0.6875Se0.3125"}, "junction": "AlAs/Zn₀.₂₅Mg₀.₇₅S₀.₆₈₇₅Se₀.₃₁₂₅ on GaAs(110)", "substrate": "GaAs", "face": "110", "method": "VASP. Each layer is strained to the substrate's lattice and relaxed in r²SCAN+rVV10. Its band edges are HSE06's, plus the shift that spin–orbit coupling gives the valence edge in r²SCAN. A superlattice of the two, relaxed in r²SCAN, lines them up. An alloy's conduction edge is the centre of its lowest unfolded valley. Its valence edge comes from the centre of its cell's three top levels, split again by the standard three-band formula, with its parents' calculated splitting under this strain and the cell's own strength of spin–orbit coupling.", "check_against_measurements": {"summary": "Against 14 measured junctions between families, the barrier for holes missed by 0.38 eV on average and by up to 0.75. Ten have germanium or its tin alloy as one side, six of them from one laboratory, and all ten steps came out too large in size. Only two join a III–V to a II–VI, and both came out about 0.2 eV too small. The other two, with silicon and copper chloride, came out 0.6 eV too small, and silicon-rich layers were left out of these rules after that was seen. Ten were measured on (001), where the offset depends on the interface's make-up, and all were calculated on (110). Barriers for electrons missed by 0.34 on average, their changes were no better than predicting none, and the gaps weren't scored.", "properties": {"barrier for holes": {"bar": "missed, with values 0.38 eV off on average against a bar of 0.34, though its error in a change is 0.17 where predicting no change has 0.49", "least_change_taken_as_resolved": "0.65 eV"}}, "failed": {"barrier for electrons": "an error in a change of 0.34 eV, against a bar of 0.17 and 0.33 for predicting no change"}}, "limits": "The atoms are at rest and the interfaces abrupt. Each layer is taken as coherent and uniform, whether or not it could be grown so. This method's gaps are mostly too small, by up to about 0.3 eV in cubic III–V compounds, 0.5 in cubic II–VI ones and 0.9 in ZnO, so it can close a narrow gap that is really open. Real interfaces between families mix and dope each other, which is left out. Against the centre of the top levels in cells of 256 atoms, in r²SCAN without spin–orbit coupling, an alloy's valence edge was mostly within 0.04 eV, but up to 0.12 too low in alloys of very unlike anions, whose highest, partly localised level lay up to 0.18 above it. The small cell also mixes the valleys, so the conduction edge can lie 0.3 eV above the cell's lowest level, and is then uncertain by about 0.1.", "definition": "A barrier is the step in energy that a carrier meets in passing from the first layer into the second, as the mean of the superlattice's two interfaces. For electrons it is the second layer's conduction edge less the first's, and for holes the first layer's valence edge less the second's.", "barriers_eV": {"HSE06": {"electrons": 0.078, "holes": 1.57}, "HSE06 with spin–orbit coupling": {"electrons": 0.078, "holes": 1.594}}, "alignment_as_calculated": "of type I, with both carriers in the first layer, though its smaller barrier is near enough to zero for the method's error to change the type", "first_layer": {"material": "AlAs", "cell": "four atoms", "unstrained_a_by_Vegards_law_A": 5.665, "mean_strain_in_plane_percent": -0.25, "strain_along_growth_axis_percent": 0.19, "mean_tensile_stress_in_plane_GPa": -0.4, "mean_bond_lengths_A": {"Al–As": 2.451}, "band_gap_eV": {"HSE06": 2.063, "HSE06 with spin–orbit coupling": 1.969}, "HSE06_valleys_above_conduction_edge_eV": {"X": [0.01, 0.01, -0.0], "Δ": [0.16, 0.16, 0.15], "L": [0.86, 0.86, 0.82, 0.82], "Γ": [0.85]}, "r2SCAN_splitting_of_top_two_valence_bands_eV": 0.02, "structure_before_relaxing": {"cell_A": [[3.996, 0.0, 0.0], [0.0, 5.651, 0.0], [0.0, 0.0, 4.012]], "symbols": ["Al", "As", "Al", "As"], "positions_A": [[0.0, 0.0, 1.003], [0.0, 1.413, 3.009], [1.998, 2.826, 3.009], [1.998, 4.238, 1.003]]}, "structure_after_relaxing": {"cell_A": [[3.996, 0.0, 0.0], [0.0, 5.651, 0.0], [0.0, 0.0, 4.013]], "symbols": ["Al", "As", "Al", "As"], "positions_A": [[-0.0, 0.001, 1.003], [0.0, 1.411, 3.01], [1.998, 2.827, 3.01], [1.998, 4.237, 1.003]]}}, "second_layer": {"material": "Zn0.25Mg0.75S0.6875Se0.3125", "cell": "one special quasirandom structure of 32 atoms", "unstrained_a_by_Vegards_law_A": 5.667, "mean_strain_in_plane_percent": -0.28, "strain_along_growth_axis_percent": 0.24, "mean_tensile_stress_in_plane_GPa": -0.2, "mean_bond_lengths_A": {"Mg–S": 2.446, "Mg–Se": 2.536, "Zn–S": 2.362, "Zn–Se": 2.452}, "band_gap_eV": {"HSE06": 3.711, "HSE06 with spin–orbit coupling": 3.641}, "HSE06_valleys_above_conduction_edge_eV": {"Γ": [0.0], "X": [0.65, 0.64, 0.61], "Δ": [0.83, 0.82, 0.8], "L": [1.51, 1.6, 1.58, 1.58]}, "splitting_of_top_two_valence_bands_from_its_parents_under_this_strain_eV": 0.02, "small_cells_own_highest_level_above_the_valence_edge_eV": 0.054, "structure_before_relaxing": {"cell_A": [[7.992, 0.0, 0.0], [0.0, 11.302, 0.0], [0.0, 0.0, 8.028]], "symbols": ["Zn", "S", "Mg", "S", "Mg", "S", "Mg", "S", "Zn", "S", "Mg", "Se", "Mg", "S", "Zn", "S", "Mg", "Se", "Mg", "S", "Mg", "S", "Mg", "S", "Zn", "S", "Mg", "Se", "Mg", "Se", "Mg", "Se"], "positions_A": [[0.0, 0.0, 1.003], [0.0, 1.413, 3.01], [1.998, 2.826, 3.01], [1.998, 4.238, 1.003], [0.0, 0.0, 5.017], [0.0, 1.413, 7.024], [1.998, 2.826, 7.024], [1.998, 4.238, 5.017], [0.0, 5.651, 1.003], [0.0, 7.064, 3.01], [1.998, 8.476, 3.01], [1.998, 9.889, 1.003], [0.0, 5.651, 5.017], [0.0, 7.064, 7.024], [1.998, 8.476, 7.024], [1.998, 9.889, 5.017], [3.996, 0.0, 1.003], [3.996, 1.413, 3.01], [5.994, 2.826, 3.01], [5.994, 4.238, 1.003], [3.996, 0.0, 5.017], [3.996, 1.413, 7.024], [5.994, 2.826, 7.024], [5.994, 4.238, 5.017], [3.996, 5.651, 1.003], [3.996, 7.064, 3.01], [5.994, 8.476, 3.01], [5.994, 9.889, 1.003], [3.996, 5.651, 5.017], [3.996, 7.064, 7.024], [5.994, 8.476, 7.024], [5.994, 9.889, 5.017]]}, "structure_after_relaxing": {"cell_A": [[7.992, 0.0, 0.0], [0.0, 11.302, 0.0], [0.0, 0.0, 8.033]], "symbols": ["Zn", "S", "Mg", "S", "Mg", "S", "Mg", "S", "Zn", "S", "Mg", "Se", "Mg", "S", "Zn", "S", "Mg", "Se", "Mg", "S", "Mg", "S", "Mg", "S", "Zn", "S", "Mg", "Se", "Mg", "Se", "Mg", "Se"], "positions_A": [[0.027, 0.115, 1.0], [0.024, 1.406, 2.97], [1.937, 2.911, 2.983], [1.978, 4.336, 1.003], [0.058, 0.034, 5.043], [0.01, 1.438, 7.082], [1.982, 2.897, 7.056], [1.963, 4.23, 5.02], [0.022, 5.665, 0.998], [0.014, 6.958, 2.962], [1.995, 8.392, 3.039], [1.942, 9.889, 0.957], [0.008, 5.665, 5.043], [0.059, 7.004, 7.091], [1.913, 8.44, 7.017], [1.964, 9.784, 5.076], [3.995, 0.08, 0.921], [3.997, 1.463, 3.032], [6.083, 2.909, 2.981], [6.014, 4.357, 0.989], [3.911, -0.028, 5.102], [3.981, 1.504, 7.003], [6.003, 2.87, 7.052], [6.032, 4.239, 5.028], [3.975, 5.604, 1.043], [3.983, 6.96, 2.956], [5.997, 8.339, 2.976], [6.068, 9.947, 1.012], [3.992, 5.566, 4.962], [3.92, 7.014, 7.071], [6.056, 8.394, 7.063], [6.0, 9.845, 5.008]]}}, "superlattice_before_relaxing": {"cell_A": [[7.992, 0.0, 0.0], [0.0, 11.302, 0.0], [0.0, 0.0, 32.12]], "symbols": ["Al", "As", "Al", "As", "Al", "As", "Al", "As", "Al", "As", "Al", "As", "Al", "As", "Al", "As", "Al", "As", "Al", "As", "Al", "As", "Al", "As", "Al", "As", "Al", "As", "Al", "As", "Al", "As", "Al", "As", "Al", "As", "Al", "As", "Al", "As", "Al", "As", "Al", "As", "Al", "As", "Al", "As", "Al", "As", "Al", "As", "Al", "As", "Al", "As", "Al", "As", "Al", "As", "Al", "As", "Al", "As", "Zn", "S", "Mg", "S", "Mg", "S", "Mg", "S", "Zn", "S", "Mg", "Se", "Mg", "S", "Zn", "S", "Mg", "Se", "Mg", "S", "Mg", "S", "Mg", "S", "Zn", "S", "Mg", "Se", "Mg", "Se", "Mg", "Se", "Zn", "S", "Mg", "S", "Mg", "S", "Mg", "S", "Zn", "S", "Mg", "Se", "Mg", "S", "Zn", "S", "Mg", "Se", "Mg", "S", "Mg", "S", "Mg", "S", "Zn", "S", "Mg", "Se", "Mg", "Se", "Mg", "Se"], "positions_A": [[0.0, 0.001, 1.003], [0.0, 1.411, 3.01], [1.998, 2.827, 3.01], [1.998, 4.237, 1.003], [0.0, 0.001, 5.017], [0.0, 1.411, 7.023], [1.998, 2.827, 7.023], [1.998, 4.237, 5.017], [0.0, 0.001, 9.03], [0.0, 1.411, 11.037], [1.998, 2.827, 11.037], [1.998, 4.237, 9.03], [0.0, 0.001, 13.044], [0.0, 1.411, 15.05], [1.998, 2.827, 15.05], [1.998, 4.237, 13.044], [0.0, 5.652, 1.003], [0.0, 7.062, 3.01], [1.998, 8.478, 3.01], [1.998, 9.888, 1.003], [0.0, 5.652, 5.017], [0.0, 7.062, 7.023], [1.998, 8.478, 7.023], [1.998, 9.888, 5.017], [0.0, 5.652, 9.03], [0.0, 7.062, 11.037], [1.998, 8.478, 11.037], [1.998, 9.888, 9.03], [0.0, 5.652, 13.044], [0.0, 7.062, 15.05], [1.998, 8.478, 15.05], [1.998, 9.888, 13.044], [3.996, 0.001, 1.003], [3.996, 1.411, 3.01], [5.994, 2.827, 3.01], [5.994, 4.237, 1.003], [3.996, 0.001, 5.017], [3.996, 1.411, 7.023], [5.994, 2.827, 7.023], [5.994, 4.237, 5.017], [3.996, 0.001, 9.03], [3.996, 1.411, 11.037], [5.994, 2.827, 11.037], [5.994, 4.237, 9.03], [3.996, 0.001, 13.044], [3.996, 1.411, 15.05], [5.994, 2.827, 15.05], [5.994, 4.237, 13.044], [3.996, 5.652, 1.003], [3.996, 7.062, 3.01], [5.994, 8.478, 3.01], [5.994, 9.888, 1.003], [3.996, 5.652, 5.017], [3.996, 7.062, 7.023], [5.994, 8.478, 7.023], [5.994, 9.888, 5.017], [3.996, 5.652, 9.03], [3.996, 7.062, 11.037], [5.994, 8.478, 11.037], [5.994, 9.888, 9.03], [3.996, 5.652, 13.044], [3.996, 7.062, 15.05], [5.994, 8.478, 15.05], [5.994, 9.888, 13.044], [0.027, 0.115, 17.053], [0.024, 1.406, 19.023], [1.937, 2.911, 19.036], [1.978, 4.336, 17.056], [0.058, 0.034, 21.097], [0.01, 1.438, 23.135], [1.982, 2.897, 23.109], [1.963, 4.23, 21.073], [0.022, 5.665, 17.052], [0.014, 6.958, 19.015], [1.995, 8.392, 19.092], [1.942, 9.889, 17.011], [0.008, 5.665, 21.097], [0.059, 7.004, 23.144], [1.913, 8.44, 23.071], [1.964, 9.784, 21.13], [3.995, 0.08, 16.975], [3.997, 1.463, 19.085], [6.083, 2.909, 19.035], [6.014, 4.357, 17.042], [3.911, 11.274, 21.155], [3.981, 1.504, 23.056], [6.003, 2.87, 23.106], [6.032, 4.239, 21.081], [3.975, 5.604, 17.097], [3.983, 6.96, 19.009], [5.997, 8.339, 19.029], [6.068, 9.947, 17.065], [3.992, 5.566, 21.016], [3.92, 7.014, 23.124], [6.056, 8.394, 23.117], [6.0, 9.845, 21.062], [0.027, 0.115, 25.087], [0.024, 1.406, 27.057], [1.937, 2.911, 27.07], [1.978, 4.336, 25.09], [0.058, 0.034, 29.13], [0.01, 1.438, 31.169], [1.982, 2.897, 31.143], [1.963, 4.23, 29.107], [0.022, 5.665, 25.085], [0.014, 6.958, 27.049], [1.995, 8.392, 27.126], [1.942, 9.889, 25.044], [0.008, 5.665, 29.13], [0.059, 7.004, 31.178], [1.913, 8.44, 31.104], [1.964, 9.784, 29.163], [3.995, 0.08, 25.008], [3.997, 1.463, 27.119], [6.083, 2.909, 27.068], [6.014, 4.357, 25.076], [3.911, 11.274, 29.189], [3.981, 1.504, 31.09], [6.003, 2.87, 31.139], [6.032, 4.239, 29.115], [3.975, 5.604, 25.13], [3.983, 6.96, 27.043], [5.997, 8.339, 27.063], [6.068, 9.947, 25.099], [3.992, 5.566, 29.049], [3.92, 7.014, 31.158], [6.056, 8.394, 31.15], [6.0, 9.845, 29.095]]}, "superlattice_after_relaxing": {"cell_A": [[7.992, 0.0, 0.0], [0.0, 11.302, 0.0], [0.0, 0.0, 32.12]], "symbols": ["Al", "As", "Al", "As", "Al", "As", "Al", "As", "Al", "As", "Al", "As", "Al", "As", "Al", "As", "Al", "As", "Al", "As", "Al", "As", "Al", "As", "Al", "As", "Al", "As", "Al", "As", "Al", "As", "Al", "As", "Al", "As", "Al", "As", "Al", "As", "Al", "As", "Al", "As", "Al", "As", "Al", "As", "Al", "As", "Al", "As", "Al", "As", "Al", "As", "Al", "As", "Al", "As", "Al", "As", "Al", "As", "Zn", "S", "Mg", "S", "Mg", "S", "Mg", "S", "Zn", "S", "Mg", "Se", "Mg", "S", "Zn", "S", "Mg", "Se", "Mg", "S", "Mg", "S", "Mg", "S", "Zn", "S", "Mg", "Se", "Mg", "Se", "Mg", "Se", "Zn", "S", "Mg", "S", "Mg", "S", "Mg", "S", "Zn", "S", "Mg", "Se", "Mg", "S", "Zn", "S", "Mg", "Se", "Mg", "S", "Mg", "S", "Mg", "S", "Zn", "S", "Mg", "Se", "Mg", "Se", "Mg", "Se"], "positions_A": [[-0.004, 0.078, 1.018], [0.001, 1.545, 2.987], [1.991, 2.969, 3.038], [1.99, 4.324, 1.03], [-0.003, 0.138, 5.008], [0.001, 1.547, 7.023], [1.996, 2.967, 7.043], [1.997, 4.374, 5.042], [0.001, 0.138, 9.033], [0.002, 1.533, 11.053], [2.0, 2.95, 11.053], [1.997, 4.371, 9.053], [0.002, 0.15, 13.084], [0.002, 1.554, 15.097], [2.0, 2.956, 15.041], [1.997, 4.375, 13.049], [0.017, 5.729, 1.038], [-0.006, 7.205, 2.994], [1.994, 8.615, 3.013], [1.986, 9.976, 0.977], [-0.004, 5.787, 5.005], [-0.001, 7.194, 7.016], [1.997, 8.612, 7.029], [1.998, 10.024, 5.021], [0.001, 5.791, 9.028], [0.001, 7.213, 11.027], [2.001, 8.628, 11.055], [1.998, 10.023, 9.037], [0.003, 5.783, 13.012], [0.002, 7.112, 15.049], [1.987, 8.511, 15.014], [2.004, 10.027, 13.086], [3.988, 0.068, 1.031], [3.99, 1.55, 2.987], [5.996, 2.976, 3.002], [6.003, 4.349, 0.988], [3.996, 0.142, 5.004], [3.994, 1.551, 7.015], [5.994, 2.965, 7.036], [5.992, 4.366, 5.025], [3.996, 0.136, 9.017], [3.997, 1.533, 11.026], [5.994, 2.951, 11.054], [5.996, 4.37, 9.049], [3.998, 0.168, 13.061], [4.0, 1.586, 15.042], [5.997, 2.961, 15.056], [6.0, 4.374, 13.055], [3.982, 5.694, 1.083], [3.998, 7.206, 3.01], [5.993, 8.635, 3.038], [5.993, 10.012, 1.037], [3.997, 5.789, 5.018], [3.996, 7.194, 7.029], [5.994, 8.61, 7.044], [5.992, 10.025, 5.049], [3.996, 5.788, 9.039], [3.997, 7.206, 11.042], [5.993, 8.626, 11.05], [5.994, 10.026, 9.042], [3.998, 5.786, 13.039], [4.0, 7.136, 15.075], [6.011, 8.514, 14.988], [5.992, 10.03, 13.069], [0.01, 0.097, 17.022], [0.011, 1.298, 19.054], [1.924, 2.794, 18.981], [1.995, 4.248, 16.976], [0.062, -0.094, 21.09], [0.009, 1.298, 23.131], [1.985, 2.743, 23.09], [1.967, 4.078, 21.05], [0.013, 5.625, 16.955], [0.018, 6.79, 19.028], [1.985, 8.23, 19.118], [1.926, 9.807, 17.08], [0.015, 5.505, 21.1], [0.065, 6.861, 23.141], [1.916, 8.305, 23.069], [1.966, 9.654, 21.131], [3.995, -0.013, 17.02], [3.984, 1.345, 19.138], [6.068, 2.78, 19.01], [6.003, 4.247, 16.999], [3.922, 11.132, 21.181], [3.989, 1.354, 23.091], [6.009, 2.735, 23.09], [6.027, 4.102, 21.066], [3.991, 5.619, 16.96], [3.978, 6.813, 19.006], [6.007, 8.164, 18.984], [6.072, 9.819, 17.03], [3.986, 5.425, 21.01], [3.932, 6.887, 23.113], [6.076, 8.266, 23.087], [6.011, 9.7, 21.011], [0.02, -0.021, 25.084], [0.011, 1.292, 27.04], [1.925, 2.787, 27.056], [1.981, 4.192, 25.069], [0.061, -0.12, 29.062], [0.005, 1.271, 31.125], [1.991, 2.736, 31.144], [1.967, 4.08, 29.108], [0.024, 5.525, 25.087], [0.014, 6.798, 27.068], [1.985, 8.238, 27.118], [1.934, 9.748, 25.052], [0.014, 5.519, 29.161], [0.077, 6.965, 31.179], [1.927, 8.49, 31.19], [1.963, 9.658, 29.124], [3.985, -0.064, 25.05], [3.986, 1.332, 27.161], [6.068, 2.785, 27.051], [6.012, 4.219, 25.06], [3.923, 11.097, 29.2], [3.986, 1.281, 31.168], [5.995, 2.725, 31.117], [6.025, 4.102, 29.099], [3.975, 5.474, 25.119], [3.979, 6.814, 27.047], [6.003, 8.181, 27.033], [6.062, 9.803, 25.083], [3.985, 5.433, 29.063], [3.917, 6.979, 31.125], [6.062, 8.373, 31.214], [6.014, 9.692, 29.063]]}, "run_times": ["r²SCAN+rVV10 relaxation of a strained layer in VASP, 2 runs (4 to 32 atoms): 49 to 3,003 s each on 16 vCPUs (AMD EPYC, Intel Xeon).", "r²SCAN and HSE06 levels of a strained layer in VASP, 2 runs (4 to 32 atoms): 58 to 1,435 s each on 16 vCPUs (AMD EPYC).", "r²SCAN levels of a strained layer, without and with spin–orbit coupling, in VASP, 2 runs (4 to 32 atoms): 23 to 649 s each on 16 vCPUs (AMD EPYC).", "r²SCAN relaxation of the superlattice in VASP (128 atoms): 2,049 s on 60 vCPUs (AMD EPYC)."]}